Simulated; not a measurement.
{"formula": "Tl3Re2OCl10", "space_group": "I4/mmm", "property": "refractive index and optical absorption", "method": {"name": "r²SCAN+rVV10 by independent particles, moved to HSE06's gap, without excitons, local fields, phonons or spin–orbit coupling", "program": "dft", "known_error": "We have no test on magnets, and in our tests on 54 other crystals with direct gaps over 1.2 eV, it missed the refractive index measured below the gap by 3% on average."}, "notes": ["Spin–orbit coupling, which is left out, may change the gap and this spectrum.", "The onsets share the error of HSE06's gap. In our one test on a magnet of a 4d or 5d metal HSE06's gap was about 2 eV wider than the measured one, and in 44 magnetic insulators of 3d metals it missed by 0.7 eV on average.", "The remaining notes are on the crystal's structure and ground state.", "Without a U, the gap in r²SCAN+rVV10 of a compound with moments on an open d shell can be several times too narrow.", "The magnetic orders were compared without spin–orbit coupling, which is strong on Re, and can change which is lowest.", "r²SCAN+rVV10 can choose the wrong magnetic order, or give one to a crystal that really has none."], "caution": "Some of these results are doubtful; see the notes after them.", "structure": {"cell": {"a": 6.959, "c": 17.197}, "sites": [["Tl", "2a", 0, 0, 0], ["Tl", "4d", 0, 0.5, 0.25], ["Re", "4e", 0, 0, 0.3933], ["O", "2b", 0, 0, 0.5], ["Cl", "4e", 0, 0, 0.2549], ["Cl", "16m", 0.2387, 0.2387, 0.3867]], "relaxed_in": "r²SCAN+rVV10", "starting_structure": "a calculated one, made by putting other elements into a structure from the Materials Project or the Crystallography Open Database and relaxing it with the learned potential PET-OMat"}, "values": {"refractive_index_at_long_wavelengths": 2.26, "electronic_permittivity": 5.13, "refractive_index_at_589_nm": 2.47, "refractive_index_at_589_nm_by_polarisation": {"across c": 2.22, "along c": 2.9}, "birefringence_at_long_wavelengths": 0.351, "birefringence_at_589_nm": 0.69, "abbe_number": null, "onset_of_direct_absorption_at_1_per_μm_eV": 1.58, "onset_above_band_gap_eV": 0.4, "onset_of_direct_absorption_at_10_per_μm_eV": 1.7, "direct_absorption_at_589_nm_per_μm": 0.55, "efficiency_of_an_ideal_solar_cell_0.5_μm_thick_by_direct_absorption_percent": 15.4}, "ground_state": {"method": "r²SCAN+rVV10", "program": "dft", "energy_above_hull_meV_per_atom": 39, "magnetic_order": "antiferromagnetic"}, "notes_on_the_results": {"notes": ["Every transition is moved up by 0.90 eV, which makes the least direct gap 1.25 eV, as in HSE06. The band gap in HSE06 is 1.18 eV, and without phonons nothing is absorbed between the two.", "The transition across r²SCAN+rVV10's least direct gap is forbidden or nearly so: its Kane energy 2|p|²/m is under 0.01 eV. The first transition at that point whose mean Kane energy is 1 eV or more lies 1.50 eV higher.", "Direct absorption that is under 1 per μm, but can still matter in a thick piece, begins at the least direct gap of 1.25 eV.", "The polarisations' onsets lie close together: their spread, from where one reaches 1 per μm to where all do, is 0.02 eV.", "Up to 8 eV, the mean ε₂, smoothed by 0.1 eV, has peaks of 1.3 at 1.7 eV, 5.3 at 2.9 eV, 3.2 at 4.5 eV and 6.4 at 7.8 eV.", "Light of 589 nm lies above the direct gap, so the index there is the real part of a complex one, which we haven't tested and which can change fast with the wavelength. The mean index rises by 0.6570 from 656 to 486 nm, for an Abbe number of 2.2, which doesn't count, since the crystal absorbs at or near those wavelengths.", "Sunlight (AM1.5G) offers 41.1 mA/cm² above the band gap of 1.18 eV, of which a film 500 nm thick on a mirror, with no reflection at its front, absorbs 19.4 by direct transitions. With only the radiative loss of a perfect absorber with that gap, a film's efficiency would be 15.4%. That is as uncertain as the absorption near the edge.", "The shift exceeds the gap that it corrects, so the strength of the absorption near the edge is uncertain. Where that absorption is strong, the index is uncertain too, even at long wavelengths. In a magnet one shift for all transitions is crude, and those within an ion's own shell, which colour many such crystals, are missing. Its magnetic order, with its orbitals, has less symmetry than the given structure, and so adds to any difference between polarisations. Domains, or warmth, would average that part out. With Tl, spin–orbit coupling could lower the edge by anything from almost nothing to about 1.2 eV, and no value from this spectrum is corrected for that. If p, d or f levels of Tl and Re form a band edge, spin–orbit coupling mixes them, which can brighten a weak or forbidden transition, though not one that parity forbids.", "The order of its spins splits polarisations that the given structure makes alike, so the spread of the onsets is unsure, and the birefringence may owe something to that order.", "The remaining notes are on the crystal's structure and ground state.", "A distortion to a lower symmetry shifts atoms by up to 0.04 Å, which is averaged out in the structure that is given.", "The ground state's band edges weren't searched for again with spin–orbit coupling, so its gap with that may be too wide."]}, "run_times": {"this_property": ["HSE06 single point with band energies (32 atoms, 8 k-points, bands at 2 k-points, spin-polarised): 52 s on 32 vCPUs (AMD EPYC).", "r²SCAN+rVV10 single point with independent-particle optics (32 atoms, 64 k-points, 32-point k-mesh for the optics, 315 bands, k·p interpolation between the k-points, spin-polarised): 5.3 min on 16 vCPUs (Intel Xeon).", "r²SCAN+rVV10 single point with independent-particle optics (32 atoms, 64 k-points, 1 k-point for the optics, 60 empty bands, spin-polarised): 3.7 min on 16 vCPUs (Intel Xeon).", "Together these used 2.9 vCPU-hours."]}}